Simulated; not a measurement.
{"formula": "Rh2MoO6", "space_group": "P4_2/mnm", "property": "effective masses", "method": {"name": "HSE06 with spin–orbit coupling and without phonons, as the bare bands' conductivity masses, averaged over each edge's carriers at 300 K", "program": "dft"}, "notes": ["Coordinates of k are in the reciprocal axes of the conventional cell."], "caution": "Some of these results are doubtful; see the notes after them.", "structure": {"cell": {"a": 4.61, "c": 9.07}, "sites": [["Rh", "4e", 0, 0, 0.3314], ["Mo", "2a", 0, 0, 0], ["O", "4f", 0.3019, 0.3019, 0], ["O", "8j", 0.3033, 0.3033, 0.3435]], "relaxed_in": "r²SCAN", "starting_structure": "a measured one from the Crystallography Open Database"}, "values": {"electron_mass_mₑ": 0.77, "electron_mass_in_the_lightest_direction_mₑ": 0.72, "electron_mass_in_the_heaviest_direction_mₑ": 0.9, "electron_density_of_states_mass_mₑ": 0.74, "effective_density_of_conduction_states_at_300_K_per_cm3": 1.6e+19, "hole_mass_mₑ": 2.1, "hole_mass_in_the_lightest_direction_mₑ": 1.5, "hole_mass_in_the_heaviest_direction_mₑ": 2.7, "hole_density_of_states_mass_mₑ": 5.3, "effective_density_of_valence_states_at_300_K_per_cm3": 3.1e+20}, "ground_state": {"method": "r²SCAN", "program": "dft", "energy_above_hull_meV_per_atom": 0, "magnetic_order": "none"}, "notes_on_the_results": {"notes": ["Electrons at 300 K, from the DFT code's levels in HSE06, with spin–orbit coupling. The sums are on a k-mesh of 4,000 points, which is filled where there are carriers. HSE06's levels were found at 43 distinct points, and give a gap of 0.63 eV. The electrons lie in one valley at Γ.", "Over all their valleys, the conductivity mass is 0.72 mₑ in the ab plane and 0.90 along c, with a harmonic mean of 0.77. The density-of-states mass is 0.74 mₑ, and so the complexity factor is 0.9, which is that mass over the conductivity mass's harmonic mean in all three directions, both unrounded, to the power 3/2. Among the calculated states within 0.1 eV of the edge, the next band lies at least 0.70 eV higher at the same wavevector.", "By our limits, HSE06 was made self-consistent on a thinned k-mesh here. In our tests such a mesh left light masses up to 7% off where the direct gap was under 0.8 eV.", "Holes at 300 K, from the DFT code's levels in HSE06, with spin–orbit coupling. The sums are on a k-mesh of 1,152 points, which is filled where there are carriers. HSE06's levels were found at 145 distinct points, and give a gap of 0.62 eV. The holes lie in four valleys near k = (0.25, 0.25, 0). Another maximum is 0.09 eV further from the gap, in one valley at Γ.", "Over all their valleys, the conductivity mass is 2.66 mₑ in the ab plane and 1.47 along c, with a harmonic mean of 2.10. The density-of-states mass is 5.34 mₑ, and so the complexity factor is 4.1, which is that mass over the conductivity mass's harmonic mean in all three directions, both unrounded, to the power 3/2. Among the calculated states within 0.1 eV of the edge and the valleys within 0.2 eV, the next band lies at least 0.23 eV lower at the same wavevector.", "HSE06 can misplace one valley against another by 0.1 eV. The assured values, the least that are left with any one moved that far, though none beyond 0.2 eV is moved towards the edge, are 4.46 mₑ for the density-of-states mass and 3.3 for the complexity factor. With such a move either way, of the farther valleys too, or with none, the conductivity mass is estimated at 1.39 to 1.48 mₑ in whichever direction is then lightest, and 2.55 to 2.67 in the heaviest."], "on_the_method": {"known_error": "We have no test on so narrow a gap, and in our tests on 15 crystals without moments and with gaps over 1 eV, HSE06's electron masses were typically 10% from the measured ones, while holes' are less sure."}}, "run_times": {"this_property": ["HSE06 single point with band energies, 2 runs (18 atoms, 72 k-points): 31 s (bands at 7 k-points) and 32 s (bands at 3 k-points) on 16 vCPUs (AMD EPYC).", "HSE06 single point (18 atoms, 72 k-points): 34 s on 16 vCPUs (AMD EPYC).", "r²SCAN single point with band energies, 2 runs (18 atoms, 75 k-points, bands at 39 k-points): 14 to 15 s each on 4 vCPUs (AMD EPYC).", "HSE06+SOC single point with band energies, 33 runs (18 atoms, 75 k-points): from 95 s (bands at 1 k-point) to 3.7 min (bands at 6 k-points) on 32 vCPUs, summing to 86 min.", "Together these used 47 vCPU-hours."]}}